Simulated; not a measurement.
{"formula": "C6H4FeN3O4S", "space_group": "P-1", "property": "effective masses", "method": {"name": "r²SCAN+rVV10 without spin–orbit coupling or phonons, as the bare bands' conductivity masses, averaged over each edge's carriers at 300 K", "program": "The DFT code and BoltzTraP2 26.3.1", "known_error": "We have no test on magnets or on crystals of molecules or on bands as narrow as its electrons', whose masses depend strongly on the functional, and whose real carriers often hop as small polarons."}, "notes": ["A carrier's mass is the harmonic mean over directions.", "The distance to the next band is the least at one k-point, among the states within 0.1 eV of the edge.", "The moments are held in their order, which a real crystal may have lost at 300 K. Another order, even of nearly the same energy, can halve or double a heavy mass.", "Values are capped at 50 mₑ. A heavier mass is only rough, and the interpolation's noise can make it far too light.", "Coordinates of k are in the reciprocal axes of the conventional cell.", "The remaining notes are on the crystal's structure and ground state.", "Without a U, the gap in r²SCAN+rVV10 of a compound with moments on an open d shell can be several times too narrow.", "r²SCAN+rVV10 can choose the wrong magnetic order, or give one to a crystal that really has none."], "values": {"electron_mass_mₑ": 19, "electron_masses_by_direction_mₑ": {"at 15° from b": 10, "at 10° from the normal to the bc plane": 26, "at 20° from the normal to the ab plane": "over 50"}, "electron_density_of_states_mass_mₑ": 14, "effective_density_of_conduction_states_at_300_K_per_cm3": 1.3e+21, "conduction_bottom_at": "zone-boundary point k = (0.5, 0.5, 0.5)", "distance_to_the_next_conduction_band_of_its_spin_eV": 0.0, "hole_mass_mₑ": 2.5, "hole_masses_by_direction_mₑ": {"at 23° from [1−1−1]": 1.6, "at 3° from [01−1]": 2.7, "at 21° from [111]": 5.2}, "hole_density_of_states_mass_mₑ": 2.4, "effective_density_of_valence_states_at_300_K_per_cm3": 9.4e+19, "valence_top_at": "zone-boundary point k = (0.5, 0.5, 0.5)", "distance_to_the_next_valence_band_of_its_spin_eV": 0.34}, "structure": {"cell": {"a": 6.471, "b": 8.079, "c": 9.381, "alpha": 74.91, "beta": 72.03, "gamma": 78.02}, "sites": [["Fe", "2i", 0.0795, 0.1519, 0.471], ["C", "2i", 0.2475, 0.2967, 0.8864], ["C", "2i", 0.2645, 0.1262, 0.8757], ["C", "2i", 0.3439, 0.8879, 0.2312], ["C", "2i", 0.3556, 0.719, 0.2168], ["C", "2i", 0.4397, 0.37, 0.84], ["C", "2i", 0.4664, 0.0334, 0.8176], ["O", "2i", 0.1733, 0.5227, 0.5782], ["O", "2i", 0.2484, 0.6381, 0.8753], ["O", "2i", 0.3988, 0.3991, 0.1648], ["O", "2i", 0.4962, 0.2102, 0.4596], ["N", "2i", 0.083, 0.6638, 0.5601], ["N", "2i", 0.331, 0.1667, 0.4694], ["N", "2i", 0.4284, 0.5485, 0.8508], ["H", "2i", 0.0915, 0.3703, 0.9313], ["H", "2i", 0.1186, 0.064, 0.9117], ["H", "2i", 0.2107, 0.6558, 0.2506], ["H", "2i", 0.4764, 0.8998, 0.8116], ["S", "2i", 0.0807, 0.0047, 0.299]], "relaxed_in": "r²SCAN+rVV10", "starting_structure": "a measured one from the Crystallography Open Database"}, "ground_state": {"method": "r²SCAN+rVV10", "program": "dft", "energy_above_hull_meV_per_atom": 565, "magnetic_order": "antiferromagnetic"}, "notes_on_the_results": {"notes": ["Electrons, whose edge lies at the zone-boundary point k = (0.5, 0.5, 0.5): 10.2 mₑ at 15° from b, 25.9 at 10° from the normal to the bc plane and 53 at 20° from the normal to the ab plane, with a harmonic mean of 19.3. Their density-of-states mass, with all bands and valleys, is 13.9 mₑ. At the edge's own wavevector, the next band of its spin lies 0.10 eV higher. Among the states within 0.1 eV of the edge, that vertical distance falls to zero.", "The remaining notes are on the crystal's structure and ground state.", "Its volume ends 6% smaller than in the measured structure from which it began. The calculation leaves out thermal and zero-point expansion."]}, "run_times": {"this_property": ["r²SCAN+rVV10 single point with band energies, 6 runs (38 atoms, 96 k-points, spin-polarised): from 2.5 min (bands at 62 k-points) to 5.9 min (bands at 320 k-points) on 16 vCPUs (Intel Xeon), summing to 24 min.", "BoltzTraP2, band interpolation and Boltzmann transport (38 atoms, 10 bands, 522 irreducible k-points): 6 s on 4 vCPUs (AMD EPYC).", "Together these used 6.5 vCPU-hours."]}}